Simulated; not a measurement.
{"material": "amorphous SiO₂/largely crystalline HfO₂ with an oxide layer of 75% Sn and 25% Li", "family": "dipole layers between amorphous silica and largely crystalline hafnia", "design": {"dopant": "Sn", "codopant": "Li", "share": 25}, "added_cations_1e14_per_cm2": {"Li": 1.81, "Sn": 5.44}, "method": "Learned potentials made this structure. NEP89 quenched the two films, and PET-MAD relaxed them, and then, with every mass set to 25 u, melted the middle of the stack at 5000 K, held it at 3200 K for 4.5 ps, cooled it to 1400 K in 9 ps and then to 100 K, and relaxed it. r²SCAN at 500 eV (PAW, Γ point, dipole correction) then relaxed it for up to 12 steps, towards 0.12 eV/Å. Atoms tagged 0 stayed where the potentials put them, and those tagged 2 moved as one body. The undoped stacks' and crystalline oxides' values were calculated beforehand in the DFT code, with the same PAW files. A threshold shift is the vacuum step of a blank, which is the same stack with a layer of HfO₂, less this stack's.", "check_against_measurements": "This method missed its check: for six elements, differences between mean shifts were 0.32 V off, where 0.25 was allowed and predicting no change gives 0.44. That supports a large change's direction, and not its size. The other quantities are unchecked. No measured shift was compared for Li. No measured shift was compared for Sn.", "limits": "There is no silicon channel, gate metal or fixed charge, and the layer was put at the interface by hand. The potentials have no explicit long-range electrostatics. PET-MAD's energies favour large dipoles more than r²SCAN's do, so it probably exaggerates differences between layers. The slab's free faces can set its gap. The melt's height is fixed by an assumed volume for each oxide, which the added thickness mostly repeats.", "note": "This is one small glass. Its step scatters from glass to glass by 0.6 to 1.2 V, depending on the layer, so only the mean of many is a prediction. A state's shares are as the DFT code divides it among the atoms, and another division would give other shares.", "zero_of_the_shifts": "The blank only adds HfO₂ to HfO₂, which should shift nothing, yet its vacuum step lies 0.26 ± 0.05 V from that of the stack with no layer, for an unknown cause. So the zero of these shifts is unsure by about that much, and those from the blank were mostly more negative than the measured ones.", "threshold_shift_of_all_cells_V": {"mean": -0.307, "standard_error": 0.076, "cells": 122, "mean_from_the_stack_with_no_layer": -0.059}, "r2SCAN": {"vacuum_step_hafnia_less_silica_eV": -1.584, "slab_gap_eV": 2.743, "highest_filled_state_shares": {"O": 0.95, "Si": 0.0, "Hf": 0.03, "Li": 0.01, "Sn": 0.02}, "lowest_empty_state_shares": {"O": 0.59, "Si": 0.01, "Hf": 0.05, "Li": 0.01, "Sn": 0.35}, "threshold_shift_V": -0.274, "largest_force_left_eV_per_angstrom": 0.096, "dopants": {"Li": {"effective_coordination_number": 3.17, "oxygen_bond_angstrom": 1.962, "share_of_its_oxygens_on_Si": 0.0, "share_of_its_oxygens_on_Hf": 0.71}, "Sn": {"effective_coordination_number": 4.84, "oxygen_bond_angstrom": 2.021, "share_of_its_oxygens_on_Si": 0.14, "share_of_its_oxygens_on_Hf": 0.68}}, "Si_O_Si_bridges": 46, "oxygens_on_one_Si": 4, "O_O_bonds": 0}, "structure_from_the_learned_potentials": {"cell_angstrom": [10.5, 10.5, 29.0], "elements": "O O Si O Si O O O O O Si Si O O O O O O O Si O O Si O O O O O Si O O O O Si O Si O Si O O Si O O O Si O O O Si O Si Si Si Si Si O O O O O O O O O Si Si Si Si O Si O Si Hf O O O Hf Hf O O O O O O Hf Hf O O O O O O O O O O O O O O O Hf Hf O O Hf Hf O O Hf Hf O O O Hf O O Hf Hf Hf O Hf O O O O O Hf O O Hf Hf O Hf O O O O Hf Hf O O Hf Hf Li O Sn Sn O O O O O O O O O Li Sn Sn O Sn Sn O O", "tags": "000100110111100000111011001101010000010101100100101111111100111110000000112212212121222121111221222222112111122221221122112121122211211112121112111111111111111111111", "positions_angstrom": [[3.497, 2.172, 6.308], [4.709, 10.22, 8.635], [0.591, 2.062, 8.67], [7.499, 2.598, 9.36], [2.102, 1.363, 6.318], [1.678, 7.81, 5.21], [0.833, 2.1, 10.242], [2.96, 3.67, 10.809], [9.574, 1.588, 8.326], [8.686, 0.555, 10.557], [6.888, 4.017, 9.785], [9.344, 5.217, 11.433], [5.591, 3.814, 10.702], [1.025, 2.388, 5.653], [9.637, 4.157, 6.401], [4.038, 8.484, 5.862], [7.383, 0.137, 8.277], [5.687, 0.768, 6.468], [4.674, 8.374, 10.779], [4.255, 4.524, 11.285], [10.236, 5.93, 10.267], [10.448, 8.305, 8.943], [4.579, 1.018, 9.631], [7.956, 4.787, 10.732], [1.365, 6.654, 7.591], [8.922, 6.267, 8.021], [8.331, 7.713, 10.255], [2.314, 7.786, 9.863], [2.509, 8.99, 5.968], [8.893, 9.242, 12.404], [2.26, 10.498, 5.443], [3.193, 1.112, 10.476], [4.19, 7.248, 8.239], [8.236, 1.189, 9.145], [9.948, 6.637, 5.675], [6.011, 10.142, 7.609], [7.526, 5.428, 5.981], [3.871, 7.334, 9.834], [5.747, 3.474, 6.383], [5.174, 9.888, 12.831], [4.978, 2.168, 6.922], [9.025, 6.481, 12.496], [1.643, 2.287, 12.595], [4.911, 2.234, 8.565], [9.001, 5.64, 6.53], [6.716, 7.729, 12.29], [5.216, 6.1, 6.343], [1.629, 1.094, 7.866], [0.106, 2.685, 13.025], [0.963, 3.523, 8.03], [5.213, 8.371, 12.308], [9.482, 7.046, 9.319], [5.728, 0.842, 12.396], [2.219, 2.281, 11.073], [8.264, 7.831, 11.877], [4.113, 5.911, 10.49], [4.336, 4.712, 12.86], [10.272, 8.739, 15.154], [6.573, 4.87, 8.436], [2.074, 9.091, 7.521], [9.806, 1.248, 12.895], [5.727, 0.918, 10.764], [10.026, 3.921, 12.105], [4.87, 1.98, 13.087], [8.676, 0.348, 12.149], [6.244, 4.941, 6.829], [4.938, 7.596, 6.871], [1.471, 7.997, 8.516], [6.199, 8.6, 7.143], [1.042, 6.544, 5.992], [1.518, 5.007, 5.708], [0.704, 3.779, 6.427], [9.841, 8.991, 19.658], [6.28, 0.251, 18.168], [6.337, 6.49, 21.975], [9.837, 3.967, 21.785], [6.316, 3.802, 19.591], [8.086, 5.375, 22.267], [8.082, 9.254, 23.721], [8.089, 2.56, 20.078], [6.336, 3.966, 21.783], [6.244, 5.406, 18.213], [2.836, 6.49, 21.976], [7.041, 8.125, 15.003], [4.586, 5.376, 22.267], [1.085, 0.127, 22.253], [8.089, 6.815, 23.787], [9.829, 5.25, 18.436], [9.835, 1.247, 21.967], [1.104, 2.588, 19.999], [8.084, 10.381, 20.032], [4.551, 5.011, 20.107], [7.989, 5.089, 20.102], [4.584, 9.255, 23.725], [4.586, 6.814, 23.79], [4.587, 7.007, 16.354], [6.333, 9.218, 21.771], [4.584, 4.001, 23.736], [9.836, 6.493, 21.965], [4.584, 1.559, 23.782], [9.836, 9.221, 21.769], [6.337, 7.965, 23.357], [9.78, 6.925, 15.873], [8.197, 7.825, 19.898], [2.836, 9.216, 21.771], [4.462, 6.466, 18.268], [9.818, 3.733, 19.741], [4.597, 10.302, 20.174], [4.674, 7.874, 19.669], [1.085, 5.375, 22.266], [9.836, 7.963, 23.352], [1.087, 4.001, 23.738], [1.085, 1.559, 23.784], [2.68, 7.838, 18.031], [2.836, 7.964, 23.358], [2.835, 1.242, 21.965], [2.758, 3.836, 15.003], [8.095, 1.369, 18.452], [9.836, 2.709, 23.365], [6.336, 2.708, 23.363], [6.972, 2.888, 17.882], [1.058, 1.259, 18.457], [8.084, 4.001, 23.739], [10.487, 3.2, 14.534], [2.834, 3.966, 21.782], [1.076, 10.367, 20.076], [4.455, 7.476, 13.416], [4.584, 0.126, 22.251], [1.081, 6.814, 23.787], [6.335, 1.242, 21.969], [1.243, 3.594, 16.035], [2.842, 3.764, 19.598], [8.085, 1.559, 23.785], [2.893, 9.165, 19.625], [2.177, 2.853, 17.739], [9.886, 7.65, 17.744], [1.165, 5.122, 20.121], [1.084, 9.254, 23.724], [1.112, 6.395, 18.487], [8.086, 0.129, 22.252], [6.02, 4.758, 14.949], [9.924, 10.358, 18.062], [8.065, 6.392, 18.454], [2.836, 2.708, 23.361], [6.85, 4.236, 16.552], [7.299, 0.868, 12.812], [9.962, 10.462, 15.962], [5.672, 6.669, 14.75], [2.858, 0.227, 18.226], [8.037, 0.34, 16.217], [8.178, 6.005, 16.39], [4.542, 2.601, 19.132], [9.824, 2.454, 18.099], [6.742, 8.154, 17.907], [0.763, 5.665, 16.264], [0.989, 7.844, 19.883], [4.979, 2.414, 16.068], [3.445, 8.574, 16.358], [4.524, 1.239, 17.548], [4.586, 3.427, 14.397], [2.833, 5.272, 18.187], [6.514, 9.464, 16.37], [6.325, 9.169, 19.694], [0.879, 1.264, 16.235], [4.65, 10.05, 16.272]]}, "structure_after_r2SCAN": {"cell_angstrom": [10.5, 10.5, 29.0], "elements": "O O Si O Si O O O O O Si Si O O O O O O O Si O O Si O O O O O Si O O O O Si O Si O Si O O Si O O O Si O O O Si O Si Si Si Si Si O O O O O O O O O Si Si Si Si O Si O Si Hf O O O Hf Hf O O O O O O Hf Hf O O O O O O O O O O O O O O O Hf Hf O O Hf Hf O O Hf Hf O O O Hf O O Hf Hf Hf O Hf O O O O O Hf O O Hf Hf O Hf O O O O Hf Hf O O Hf Hf Li O Sn Sn O O O O O O O O O Li Sn Sn O Sn Sn O O", "tags": "000100110111100000111011001101010000010101100100101111111100111110000000112212212121222121111221222222112111122221221122112121122211211112121112111111111111111111111", "positions_angstrom": [[3.497, 2.172, 6.308], [4.709, 10.22, 8.635], [0.591, 2.062, 8.67], [7.499, 2.594, 9.374], [2.102, 1.363, 6.318], [1.678, 7.81, 5.21], [0.831, 2.071, 10.24], [2.948, 3.629, 10.748], [9.574, 1.588, 8.326], [8.692, 0.53, 10.543], [6.89, 4.017, 9.783], [9.358, 5.197, 11.419], [5.584, 3.824, 10.689], [1.025, 2.388, 5.653], [9.637, 4.157, 6.401], [4.038, 8.484, 5.862], [7.383, 0.137, 8.277], [5.687, 0.768, 6.468], [4.699, 8.328, 10.772], [4.221, 4.501, 11.242], [10.245, 5.912, 10.252], [10.448, 8.305, 8.943], [4.585, 1.013, 9.627], [7.957, 4.779, 10.74], [1.365, 6.654, 7.591], [8.922, 6.267, 8.021], [8.344, 7.696, 10.25], [2.318, 7.806, 9.862], [2.509, 8.99, 5.968], [8.913, 9.221, 12.393], [2.26, 10.498, 5.443], [3.203, 1.079, 10.482], [4.19, 7.248, 8.239], [8.236, 1.189, 9.145], [9.948, 6.637, 5.675], [6.011, 10.142, 7.609], [7.526, 5.428, 5.981], [3.862, 7.322, 9.825], [5.747, 3.474, 6.383], [5.21, 9.842, 12.806], [4.978, 2.168, 6.922], [9.054, 6.461, 12.487], [1.655, 2.265, 12.584], [4.911, 2.234, 8.565], [9.001, 5.64, 6.53], [6.746, 7.678, 12.262], [5.216, 6.1, 6.343], [1.629, 1.094, 7.866], [0.116, 2.658, 13.009], [0.963, 3.523, 8.03], [5.244, 8.322, 12.293], [9.492, 7.038, 9.311], [5.749, 0.799, 12.375], [2.22, 2.246, 11.058], [8.294, 7.809, 11.867], [4.053, 5.888, 10.465], [4.281, 4.66, 12.82], [10.353, 8.653, 15.084], [6.573, 4.87, 8.436], [2.074, 9.091, 7.521], [9.826, 1.216, 12.875], [5.742, 0.901, 10.748], [10.045, 3.907, 12.099], [4.873, 1.925, 13.06], [8.69, 0.323, 12.13], [6.244, 4.941, 6.829], [4.938, 7.596, 6.871], [1.471, 7.997, 8.516], [6.199, 8.6, 7.143], [1.042, 6.544, 5.992], [1.518, 5.007, 5.708], [0.704, 3.779, 6.427], [9.924, 8.855, 19.537], [6.347, 0.191, 18.058], [6.417, 6.351, 21.865], [9.917, 3.828, 21.675], [6.4, 3.696, 19.484], [8.167, 5.236, 22.157], [8.163, 9.115, 23.611], [8.171, 2.436, 19.985], [6.417, 3.827, 21.673], [6.323, 5.316, 18.114], [2.917, 6.351, 21.866], [7.136, 8.089, 14.917], [4.666, 5.237, 22.157], [1.165, -0.012, 22.143], [8.17, 6.676, 23.677], [9.904, 5.134, 18.324], [9.916, 1.108, 21.857], [1.181, 2.458, 19.902], [8.154, 10.254, 19.91], [4.624, 4.899, 19.999], [8.073, 4.968, 19.987], [4.664, 9.116, 23.615], [4.667, 6.676, 23.68], [4.711, 6.939, 16.288], [6.414, 9.079, 21.661], [4.665, 3.862, 23.626], [9.917, 6.354, 21.855], [4.665, 1.42, 23.672], [9.917, 9.082, 21.659], [6.418, 7.826, 23.248], [9.859, 6.835, 15.77], [8.29, 7.691, 19.811], [2.917, 9.077, 21.661], [4.532, 6.346, 18.182], [9.898, 3.62, 19.632], [4.684, 10.182, 20.058], [4.777, 7.766, 19.554], [1.166, 5.236, 22.156], [9.917, 7.824, 23.242], [1.167, 3.862, 23.628], [1.166, 1.42, 23.674], [2.776, 7.73, 17.937], [2.917, 7.825, 23.248], [2.916, 1.103, 21.856], [2.767, 3.725, 14.95], [8.178, 1.273, 18.347], [9.917, 2.57, 23.255], [6.416, 2.569, 23.253], [7.072, 2.806, 17.785], [1.14, 1.135, 18.36], [8.165, 3.862, 23.629], [10.48, 3.154, 14.525], [2.915, 3.827, 21.672], [1.156, 10.238, 19.961], [4.517, 7.419, 13.413], [4.665, -0.013, 22.141], [1.162, 6.675, 23.677], [6.416, 1.104, 21.859], [1.271, 3.51, 16.002], [2.918, 3.644, 19.493], [8.166, 1.42, 23.676], [2.979, 9.054, 19.516], [2.266, 2.727, 17.653], [9.959, 7.542, 17.649], [1.241, 4.995, 20.0], [1.165, 9.115, 23.614], [1.193, 6.282, 18.374], [8.166, -0.01, 22.142], [6.087, 4.694, 14.819], [10.006, 10.245, 17.946], [8.147, 6.289, 18.344], [2.916, 2.569, 23.251], [6.914, 4.134, 16.43], [7.316, 0.842, 12.798], [10.04, 10.383, 15.855], [5.798, 6.614, 14.692], [2.946, 0.118, 18.119], [8.123, 0.28, 16.114], [8.236, 5.93, 16.266], [4.626, 2.494, 19.033], [9.911, 2.355, 17.99], [6.879, 8.108, 17.806], [0.852, 5.598, 16.196], [1.071, 7.718, 19.78], [5.052, 2.418, 16.015], [3.547, 8.484, 16.26], [4.589, 1.163, 17.432], [4.601, 3.389, 14.338], [2.907, 5.151, 18.073], [6.597, 9.415, 16.28], [6.41, 9.071, 19.584], [0.968, 1.163, 16.136], [4.732, 9.993, 16.151]]}, "run_times": ["melt and quench of 2 cells with the learned potential PET-MAD, 64 runs (165 atoms): 2,043 to 7,352 s each on 4 vCPUs (AMD EPYC, Intel Xeon).", "r²SCAN relaxation, 126 runs (165 atoms): 115 to 735 s each on 16 vCPUs (AMD EPYC, Intel Xeon).", "HSE06 single point, 3 runs (165 atoms): 440 to 572 s each on 16 vCPUs (AMD EPYC)."]}